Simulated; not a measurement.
{"formula": "La2MgZn3Ga4", "space_group": "P-4m2", "property": "Bader charges", "method": {"name": "r²SCAN, with Bader's analysis of the density", "program": "our DFT code", "known_error": "In our tests on over 100 crystals, our DFT code's and VASP's mean charges of an element differed by 0.01 e in the median, and by about 0.3 e at most, in perchlorates, where our DFT code's match a calculation with all the electrons."}, "notes": ["Sites are numbered by element in the order of the structure's list, and are given only where an element's atoms differ by 0.05 e or more.", "A Bader charge is not an oxidation state: in a salt it's usually smaller, and in an alloy it also counts how the atoms share the space.", "Our own script averages the atoms' charges, and gives any maximum of the density on a bond between two like atoms of a non-metal or metalloid to those atoms.", "Electrons between the atoms, as in an electride, count as an atom's unless the density has a maximum there."], "values": {"mean_charges_e": {"La": 1.45, "Mg": 1.48, "Zn": -0.39, "Ga": -0.8}, "charges_of_unlike_sites_e": {"Zn1": -0.44, "Zn2": -0.37, "Ga1": -0.36, "Ga2": -0.36, "Ga3": -1.25}, "mean_basin_volumes_Å3": {"La": 23.5, "Mg": 6.8, "Zn": 18.6, "Ga": 23.3}}, "structure": {"cell": {"a": 4.324, "c": 10.842}, "sites": [["La", "2g", 0, 0.5, 0.2605], ["Mg", "1a", 0, 0, 0], ["Zn", "1b", 0.5, 0.5, 0], ["Zn", "2g", 0, 0.5, 0.6291], ["Ga", "1c", 0.5, 0.5, 0.5], ["Ga", "1d", 0, 0, 0.5], ["Ga", "2g", 0, 0.5, 0.8568]], "relaxed_in": "r²SCAN", "starting_structure": "a calculated one from the Alexandria database"}, "ground_state": {"method": "r²SCAN", "program": "our DFT code", "energy_above_hull_meV_per_atom": 23, "magnetic_order": "none"}, "run_times": {"this_property": ["Our DFT code, r²SCAN single point with Bader charges (10 atoms, 432 k-points): 34 s on 4 vCPUs (AMD EPYC)."]}}